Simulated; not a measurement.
{"formula": "K2Fe(SO4)2·6H2O", "space_group": "P2_1/c", "property": "orbital make-up of the electronic states", "method": {"name": "r²SCAN+U (U = 2.5 eV on Fe), with Löwdin's projections of the states", "program": "our DFT code", "known_error": "In our tests on eleven compounds of Cr to Ni, VASP's U, which acts on other orbitals than our DFT code's, gave the d states 1 to 9 points more of the valence edge, in one made the lowest empty state another band's, and moved the d states' centre up by up to 0.4 eV and the anion's p down by up to 0.6 in the five where those were compared, while another choice of orbitals often changes a share by 10 to 60% of itself."}, "notes": ["Our DFT code projects the states on free atoms' orbitals, made orthogonal by Löwdin's method, and our own script averages over energy, so counts and shares are approximate.", "A shell's centre is the mean energy of the middle 80% of its filled states, over all its element's atoms, and its marks are the means around their 10% and 90% points. Its count includes its share of the bonds, so a formally empty shell has one too.", "Energies are from the valence-band top, and states are counted down to −12 eV, or −17 for K 3p. A shell may have gaps between its marks, so its centre is a mean and needn't be a level. Weight in a distant band can pull a mark far out, and the centre too.", "The U lowers the filled states of the shell that it acts on and raises the empty ones, so these figures depend on its size.", "The shares of the highest filled and the lowest empty state are means over any states that are degenerate with them. Those within 0.3 eV can differ, since a flatter band nearby can outweigh that state.", "The rest of the states lies in shells that aren't named, such as most elements' outer s, or in no orbital, as between the atoms. Most metals' empty p shells aren't projected on, so their neighbours' counts and shares take in part of that weight.", "The remaining notes are on the crystal's structure and ground state.", "In our tests on oxides, the gap in r²SCAN with a U missed measured ones by 0.5 eV on average, and was about as often too wide as too narrow.", "r²SCAN+U can choose the wrong magnetic order, or give one to a crystal that really has none."], "caution": "Some of these results are doubtful; see the notes after them.", "structure": {"cell": {"a": 6.189, "b": 12.144, "c": 8.994, "beta": 103.89}, "sites": [["K", "4e", 0.3425, 0.1579, 0.6339], ["Fe", "2a", 0, 0, 0], ["H", "4e", -0.0781, 0.1036, 0.726], ["H", "4e", -0.0055, 0.1941, 0.8528], ["H", "4e", 0.099, 0.1245, 0.2578], ["H", "4e", 0.3377, 0.5628, 0.3939], ["H", "4e", 0.3327, 0.6471, 0.5267], ["H", "4e", 0.3262, 0.0894, 0.2234], ["S", "4e", 0.2768, 0.633, 0.0868], ["O", "4e", 0.0282, 0.1191, 0.8246], ["O", "4e", 0.0532, 0.669, 0.1017], ["O", "4e", 0.1761, 0.1162, 0.1755], ["O", "4e", 0.2583, 0.5735, 0.9413], ["O", "4e", 0.2987, 0.5703, 0.4933], ["O", "4e", 0.3801, 0.5586, 0.2157], ["O", "4e", 0.4239, 0.7306, 0.093]], "relaxed_in": "r²SCAN+U (U = 2.5 eV on Fe)", "starting_structure": "a measured one from the Crystallography Open Database"}, "values": {"filled_shells": {"K 3p": {"electrons_per_atom": 6.0, "centre_eV": -12.98, "lower_mark_eV": -13.0, "upper_mark_eV": -12.9}, "Fe 3d": {"electrons_per_atom": 6.2, "centre_eV": -3.06, "lower_mark_eV": -6.1, "upper_mark_eV": -0.2}, "H 1s": {"electrons_per_atom": 0.4, "centre_eV": -8.83, "lower_mark_eV": -10.1, "upper_mark_eV": -6.1}, "S 3p": {"electrons_per_atom": 1.2, "centre_eV": -7.59, "lower_mark_eV": -8.9, "upper_mark_eV": -5.8}, "O 2p": {"electrons_per_atom": 5.0, "centre_eV": -4.97, "lower_mark_eV": -8.9, "upper_mark_eV": -2.2}}, "shares_within_0.3_eV_of_the_valence_band_top_percent": {"Fe 3d": 96, "O 2p": 3, "the rest": 1}, "shares_within_0.3_eV_of_the_conduction_band_bottom_percent": {"Fe 3d": 93, "O 2p": 2, "H 1s": 1, "the rest": 5}, "shares_of_the_highest_filled_state_percent": {"Fe 3d": 96, "O 2p": 3, "the rest": 1}, "shares_of_the_lowest_empty_state_percent": {"Fe 3d": 55, "H 1s": 6, "O 2p": 1, "the rest": 37}, "other_spins_edge_below_the_valence_band_top_eV": 1.35, "other_spins_edge_above_the_conduction_band_bottom_eV": 0.01, "top_and_bottom_have_opposite_spins": false}, "ground_state": {"method": "r²SCAN+U", "program": "our DFT code", "energy_above_hull_meV_per_atom": 0, "magnetic_order": "ferromagnetic", "kind_of_order_is_decided_in_this_method": false}, "notes_on_the_results": {"notes": ["What a shell has below the lowest energy that is counted, as in the 2s bands of N, O and F, is left out, so its count can be short. That limit may run through a band here, so the marks and centres of H 1s may depend on it.", "The highest energy at which K 3p holds most of the states is −12.92 eV, and the next band begins 1.85 eV above that.", "The remaining notes are on the crystal's structure and ground state.", "The magnetic order is undecided, since the lowest states are too close to rank with confidence.", "The electrons with a U may settle in several states, and this is the lowest that a search found in this cell."]}, "run_times": {"this_property": ["Our DFT code, r²SCAN+U single point with density of states (62 atoms, 36 k-points, 315-point k-mesh for the density of states, spin-polarised): 16 min on 16 vCPUs (Intel Xeon)."]}}